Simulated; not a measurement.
{"formula": "Zn2Ge2As3P", "space_group": "C2", "property": "refractive index and optical absorption", "method": {"name": "r²SCAN by independent particles, moved to HSE06's gap, without excitons, local fields, phonons or spin–orbit coupling", "program": "dft", "known_error": "In our tests on 54 crystals with direct gaps over 1.2 eV, it missed the refractive index measured below the gap by 3% on average, while Abbe numbers were about a quarter too high, and absorption near the edge was often only half the measured."}, "notes": ["The onsets share the error of HSE06's gap. In our tests on 150 semiconductors to which it gave 1 to 4 eV, HSE06 missed the measured gap by 0.3 eV on average, and was up to about 1 eV too narrow in ionic ones."], "caution": "Some of these results are doubtful; see the notes after them.", "values": {"refractive_index_at_long_wavelengths": 3.38, "electronic_permittivity": 11.4, "refractive_index_at_589_nm": 4.16, "refractive_index_at_589_nm_by_polarisation": {"nearly perpendicular to the ab plane": 4.12, "along b": 4.12, "at 3° from a": 4.25}, "birefringence_at_long_wavelengths": 0.042, "birefringence_at_589_nm": 0.131, "abbe_number": null, "onset_of_direct_absorption_at_1_per_μm_eV": 1.47, "onset_above_band_gap_eV": 0.11, "onset_of_direct_absorption_at_10_per_μm_eV": 2.28, "direct_absorption_at_589_nm_per_μm": 5.7, "efficiency_of_an_ideal_solar_cell_0.5_μm_thick_by_direct_absorption_percent": 29.3}, "structure": {"cell": {"a": 12.392, "b": 5.625, "c": 5.605, "beta": 116.63}, "sites": [["Zn", "4c", 0.1208, 0, 0.8613], ["Ge", "4c", 0.1236, 0.4862, 0.3787], ["As", "2a", 0, 0.7393, 0], ["As", "4c", 0.2499, 0.2405, 0.2488], ["P", "2b", 0, 0.2484, 0.5]], "relaxed_in": "r²SCAN", "starting_structure": "a calculated one from the Open Quantum Materials Database"}, "ground_state": {"method": "r²SCAN", "program": "dft", "energy_above_hull_meV_per_atom": 3, "magnetic_order": "none"}, "notes_on_the_results": {"notes": ["Every transition is moved up by 0.45 eV, which makes the least direct gap 1.36 eV, as in HSE06. That is also its band gap.", "The transition across r²SCAN's least direct gap, at Γ, is allowed: its Kane energy 2|p|²/m is 5.0 eV, as a mean over polarisations. Another strong transition lies only 0.09 eV higher, and isn't counted.", "Some polarisation reaches 1 per μm at 1.41 eV, and at 1.51 eV all of them do, a spread of 0.09 eV.", "Up to 8 eV, the mean ε₂, smoothed, has peaks of 14 at 2.7 eV and 17 at 5.1 eV.", "Light of 589 nm lies above the direct gap, so the index there is the real part of a complex one, which we haven't tested and which can change fast with the wavelength. The mean index rises by 0.6529 from 656 to 486 nm, for an Abbe number of 4.9, which doesn't count, since the crystal absorbs at or near those wavelengths.", "Sunlight (AM1.5G) offers 34.5 mA/cm² above the band gap of 1.36 eV, of which a film 500 nm thick on a mirror, with no reflection at its front, absorbs 30.1. With only the radiative loss of a perfect absorber with that gap, a film's efficiency would be 29.3%.", "Spin–orbit coupling, which is left out, narrows the band gap by 0.06 eV, and may move the onsets by as much.", "The remaining notes are on the crystal's structure and ground state.", "At its size, the gap in r²SCAN is typically 20 to 40% too narrow, by our tests, and can be under half the real one."]}, "run_times": {"this_property": ["HSE06 single point with band energies (8 atoms, 5×5×5 k-mesh, bands at 3 k-points): 85 s on 16 vCPUs (AMD EPYC).", "r²SCAN single point with independent-particle optics, 2 runs (8 atoms, 200 k-points): 60 s (1 k-point for the optics, 13 empty bands) and 7.8 min (34 empty bands) on 4 vCPUs.", "Together these used 58 vCPU-minutes."]}}